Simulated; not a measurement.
{"series": "exchange with a surface group, as the reaction changes (crystal: InN; face: (0001); cover of the other sites: H; other atom's group: H; at a surface In atom, with one top atom in four uncovered)", "what_changes": "the reaction", "about": "These values are gathered from the members' own records, and the series may have further members that aren't given here. A pair of members is compared in the methods that have both. The methods disagree on it if two put it in opposite orders, each by more than any stated margin, and it's otherwise too close to tell if one is within that margin. Signs are counted likewise. A percentage is null where the mean size is within the margin. Agreement between methods doesn't show that they're right.", "quantities": [{"quantity": "the barrier from the lowest earlier minimum on the surface to the saddle, in eV", "methods_and_checks": ["Plane-wave PAW DFT on slabs in the DFT code, with no zero-point terms. A learned potential proposed the structures, r²SCAN+rVV10 converged them, and any other method is a single point on those. This sort of step hasn't been checked against measurements. Where 17 of our saddles' energies from the gas were set against experiments, mostly for small molecules on silicon and metals, r²SCAN+rVV10 was off by 0.38 eV on average (70% of their mean size), and too low in 16. On the same structures the error was 0.30 eV (55%) in rev-vdW-DF2, 0.28 eV (51%) in RPBE. RPBE has no dispersion term, so can put a state that dispersion binds, as it does a large adsorbed molecule, far too high. The methods' agreement is therefore also counted without it."], "members": [{"member": "Al(CH₃)₃(g) + NH₂* → NH(Al(CH₃)₂)* + CH₄(g)", "note": "Other bonds changed too, so its value isn't this step's."}, {"member": "AlCl₃(g) + NH₂* → NH(AlCl₂)* + HCl(g)", "note": "Only a later part of the step has a saddle."}, {"member": "B(C₂H₅)₃(g) + NH₂* → NH(B(C₂H₅)₂)* + C₂H₆(g)", "note": "Its own record lists a doubt. Its barrier is out of a deeper well, in which a ligand has passed to the surface.", "r²SCAN+rVV10": 1.38, "HSE06-D3(BJ)": 1.43, "rev-vdW-DF2": 1.31, "RPBE": 1.36}, {"member": "Ga(CH₃)₃(g) + NH₂* → NH(Ga(CH₃)₂)* + CH₄(g)", "note": "Other bonds changed too, so its value isn't this step's."}, {"member": "Ga(C₂H₅)₃(g) + NH₂* → NH(Ga(C₂H₅)₂)* + C₂H₆(g)", "note": "Its own record lists a doubt. Its path starts with one bond already parted, for which no saddle was located.", "r²SCAN+rVV10": 1.79, "HSE06-D3(BJ)": 1.9, "rev-vdW-DF2": 1.71, "RPBE": 1.78}, {"member": "GaCl₃(g) + NH₂* → NH(GaCl₂)* + HCl(g)", "note": "Other bonds changed too, so its value isn't this step's."}, {"member": "GeH₄(g) + NH₂* → NH(GeH₃)* + H₂(g)", "note": "Its own record lists a doubt. Its barrier is out of a deeper well, in which a ligand has passed to the surface. Its saddle is very loose, or another motion's.", "r²SCAN+rVV10": 1.37, "HSE06-D3(BJ)": 1.47, "rev-vdW-DF2": 1.3, "RPBE": 1.26, "ωB97M-V": 1.51}, {"member": "H₂(g) + CH₃* → H* + CH₄(g)", "r²SCAN+rVV10": 0.88, "HSE06-D3(BJ)": 0.95, "rev-vdW-DF2": 0.95, "RPBE": 1.06, "ωB97M-V": 1.15}, {"member": "H₂(g) + Cl* → H* + HCl(g)", "note": "The path rises with no saddle."}, {"member": "H₂(g) + C₂H₅* → H* + C₂H₆(g)", "r²SCAN+rVV10": 0.98, "HSE06-D3(BJ)": 1.01, "rev-vdW-DF2": 0.99, "RPBE": 0.98, "ωB97M-V": 1.25}, {"member": "H₂O(g) + CH₃* → OH* + CH₄(g)", "r²SCAN+rVV10": 0.73, "HSE06-D3(BJ)": 0.84, "rev-vdW-DF2": 0.72, "RPBE": 0.8, "ωB97M-V": 0.93}, {"member": "H₂O(g) + Cl* → OH* + HCl(g)", "note": "The path rises with no saddle."}, {"member": "H₂O(g) + C₂H₅* → OH* + C₂H₆(g)", "r²SCAN+rVV10": 0.86, "HSE06-D3(BJ)": 0.95, "rev-vdW-DF2": 0.83, "RPBE": 0.82, "ωB97M-V": 1.06}, {"member": "H₂O(g) + H* → OH* + H₂(g)", "r²SCAN+rVV10": 0.68, "HSE06-D3(BJ)": 0.79, "rev-vdW-DF2": 0.62, "RPBE": 0.63, "ωB97M-V": 0.84}, {"member": "In(CH₃)₃(g) + NH₂* → NH(In(CH₃)₂)* + CH₄(g)", "note": "Its own record lists a doubt. A deeper minimum, in which a bond had already parted, isn't counted.", "r²SCAN+rVV10": 1.15, "HSE06-D3(BJ)": 1.29, "rev-vdW-DF2": 1.12, "RPBE": 1.26}, {"member": "Mg(C₅H₅)₂(g) + NH₂* → NH(MgC₅H₅)* + C₅H₆(g)", "note": "Its value was withheld."}, {"member": "NH₃(g) + CH₃* → NH₂* + CH₄(g)", "r²SCAN+rVV10": 1.38, "HSE06-D3(BJ)": 1.48, "rev-vdW-DF2": 1.36, "RPBE": 1.43, "ωB97M-V": 1.6}, {"member": "NH₃(g) + Cl* → NH₂* + HCl(g)", "note": "The path rises with no saddle."}, {"member": "NH₃(g) + C₂H₅* → NH₂* + C₂H₆(g)", "note": "Its own record lists a doubt.", "r²SCAN+rVV10": 1.43, "HSE06-D3(BJ)": 1.51, "rev-vdW-DF2": 1.38, "RPBE": 1.37, "ωB97M-V": 1.66}, {"member": "NH₃(g) + H* → NH₂* + H₂(g)", "note": "Only a later part of the step has a saddle."}, {"member": "N₂H₄(g) + CH₃* → N₂H₃* + CH₄(g)", "note": "Its own record lists a doubt. One of its states has partly filled levels, and so no true spin state. In its lowest product a covering atom has changed its site.", "r²SCAN+rVV10": 1.34, "HSE06-D3(BJ)": 1.45, "rev-vdW-DF2": 1.28, "RPBE": 1.37}, {"member": "N₂H₄(g) + H* → N₂H₃* + H₂(g)", "note": "Its own record lists a doubt. In its lowest product a covering atom has changed its site.", "r²SCAN+rVV10": 0.86, "HSE06-D3(BJ)": 0.94, "rev-vdW-DF2": 0.79, "RPBE": 0.79, "ωB97M-V": 0.98}, {"member": "SiH₂Cl₂(g) + NH₂* → NH(SiH₂Cl)* + HCl(g)", "note": "Its own record lists a doubt. Its barrier is out of a deeper well, in which a ligand has passed to the surface. Its saddle is very loose, or another motion's.", "r²SCAN+rVV10": 2.03, "HSE06-D3(BJ)": 2.05, "rev-vdW-DF2": 1.86, "RPBE": 1.62, "ωB97M-V": 2.09}, {"member": "SiH₄(g) + NH₂* → NH(SiH₃)* + H₂(g)", "note": "No path was found."}, {"member": "Zn(C₂H₅)₂(g) + NH₂* → NH(ZnC₂H₅)* + C₂H₆(g)", "note": "Only a later part of the step has a saddle."}], "agreement": {"margin": 0.03, "all methods but RPBE": {"on_each_member's_sign": {"agree": 14, "disagree": 0}, "on_each_pair's_order": {"agree": 81, "disagree": 0, "too_close_to_tell": 10}}, "all methods": {"on_each_member's_sign": {"agree": 14, "disagree": 0}, "on_each_pair's_order": {"agree": 74, "disagree": 4, "too_close_to_tell": 13}}, "HSE06-D3(BJ) against r²SCAN+rVV10": {"on_each_member's_sign": {"agree": 14, "disagree": 0}, "on_each_pair's_order": {"agree": 81, "disagree": 0, "too_close_to_tell": 10}, "mean_difference": 0.0857, "mean_absolute_difference_as_percent_of_the_mean_size": 7.1, "mean_absolute_difference_in_changes_between_members_as_percent_of_their_mean_size": 8.3}, "rev-vdW-DF2 against r²SCAN+rVV10": {"on_each_member's_sign": {"agree": 14, "disagree": 0}, "on_each_pair's_order": {"agree": 82, "disagree": 0, "too_close_to_tell": 9}, "mean_difference": -0.0457, "mean_absolute_difference_as_percent_of_the_mean_size": 4.7, "mean_absolute_difference_in_changes_between_members_as_percent_of_their_mean_size": 12.7}, "ωB97M-V against r²SCAN+rVV10": {"on_each_member's_sign": {"agree": 10, "disagree": 0}, "on_each_pair's_order": {"agree": 41, "disagree": 0, "too_close_to_tell": 4}, "mean_difference": 0.187, "mean_absolute_difference_as_percent_of_the_mean_size": 16.7, "mean_absolute_difference_in_changes_between_members_as_percent_of_their_mean_size": 16.8}, "RPBE against r²SCAN+rVV10": {"on_each_member's_sign": {"agree": 14, "disagree": 0}, "on_each_pair's_order": {"agree": 75, "disagree": 3, "too_close_to_tell": 13}, "mean_difference": -0.0236, "mean_absolute_difference_as_percent_of_the_mean_size": 7.2, "mean_absolute_difference_in_changes_between_members_as_percent_of_their_mean_size": 30.2}}}, {"quantity": "the largest rise on the whole way from the reactants to the products, any desorption included, in eV", "methods_and_checks": ["Plane-wave PAW DFT on slabs in the DFT code, with no zero-point terms. A learned potential proposed the structures, r²SCAN+rVV10 converged them, and any other method is a single point on those. This sort of step hasn't been checked against measurements. Where 17 of our saddles' energies from the gas were set against experiments, mostly for small molecules on silicon and metals, r²SCAN+rVV10 was off by 0.38 eV on average (70% of their mean size), and too low in 16. On the same structures the error was 0.30 eV (55%) in rev-vdW-DF2, 0.28 eV (51%) in RPBE. RPBE has no dispersion term, so can put a state that dispersion binds, as it does a large adsorbed molecule, far too high. The methods' agreement is therefore also counted without it."], "members": [{"member": "Al(CH₃)₃(g) + NH₂* → NH(Al(CH₃)₂)* + CH₄(g)", "note": "Other bonds changed too, so its value isn't this step's."}, {"member": "AlCl₃(g) + NH₂* → NH(AlCl₂)* + HCl(g)", "note": "Only a later part of the step has a saddle."}, {"member": "B(C₂H₅)₃(g) + NH₂* → NH(B(C₂H₅)₂)* + C₂H₆(g)", "note": "Its own record lists a doubt. Its barrier is out of a deeper well, in which a ligand has passed to the surface.", "r²SCAN+rVV10": 1.38, "HSE06-D3(BJ)": 1.43, "rev-vdW-DF2": 1.31, "RPBE": 1.36}, {"member": "Ga(CH₃)₃(g) + NH₂* → NH(Ga(CH₃)₂)* + CH₄(g)", "note": "Other bonds changed too, so its value isn't this step's."}, {"member": "Ga(C₂H₅)₃(g) + NH₂* → NH(Ga(C₂H₅)₂)* + C₂H₆(g)", "note": "Its own record lists a doubt. Its path starts with one bond already parted, for which no saddle was located.", "r²SCAN+rVV10": 1.79, "HSE06-D3(BJ)": 1.9, "rev-vdW-DF2": 1.71, "RPBE": 1.78}, {"member": "GaCl₃(g) + NH₂* → NH(GaCl₂)* + HCl(g)", "note": "Other bonds changed too, so its value isn't this step's."}, {"member": "GeH₄(g) + NH₂* → NH(GeH₃)* + H₂(g)", "note": "Its own record lists a doubt. Its barrier is out of a deeper well, in which a ligand has passed to the surface. Its saddle is very loose, or another motion's.", "r²SCAN+rVV10": 1.37, "HSE06-D3(BJ)": 1.47, "rev-vdW-DF2": 1.3, "RPBE": 1.26, "ωB97M-V": 1.51}, {"member": "H₂(g) + CH₃* → H* + CH₄(g)", "r²SCAN+rVV10": 0.88, "HSE06-D3(BJ)": 0.95, "rev-vdW-DF2": 0.95, "RPBE": 1.09, "ωB97M-V": 1.15}, {"member": "H₂(g) + Cl* → H* + HCl(g)", "note": "No saddle was found.", "r²SCAN+rVV10": 1.58, "HSE06-D3(BJ)": 1.56, "rev-vdW-DF2": 1.45, "RPBE": 1.11, "ωB97M-V": 1.56}, {"member": "H₂(g) + C₂H₅* → H* + C₂H₆(g)", "r²SCAN+rVV10": 0.98, "HSE06-D3(BJ)": 1.01, "rev-vdW-DF2": 0.99, "RPBE": 0.98, "ωB97M-V": 1.25}, {"member": "H₂O(g) + CH₃* → OH* + CH₄(g)", "r²SCAN+rVV10": 0.73, "HSE06-D3(BJ)": 0.84, "rev-vdW-DF2": 0.72, "RPBE": 0.8, "ωB97M-V": 0.93}, {"member": "H₂O(g) + Cl* → OH* + HCl(g)", "note": "No saddle was found.", "r²SCAN+rVV10": 2.04, "HSE06-D3(BJ)": 2.18, "rev-vdW-DF2": 1.87, "RPBE": 1.5, "ωB97M-V": 2.1}, {"member": "H₂O(g) + C₂H₅* → OH* + C₂H₆(g)", "r²SCAN+rVV10": 0.86, "HSE06-D3(BJ)": 0.95, "rev-vdW-DF2": 0.83, "RPBE": 0.82, "ωB97M-V": 1.06}, {"member": "H₂O(g) + H* → OH* + H₂(g)", "r²SCAN+rVV10": 0.68, "HSE06-D3(BJ)": 0.79, "rev-vdW-DF2": 0.62, "RPBE": 0.63, "ωB97M-V": 0.84}, {"member": "In(CH₃)₃(g) + NH₂* → NH(In(CH₃)₂)* + CH₄(g)", "note": "Its own record lists a doubt. A deeper minimum, in which a bond had already parted, isn't counted.", "r²SCAN+rVV10": 1.15, "HSE06-D3(BJ)": 1.29, "rev-vdW-DF2": 1.12, "RPBE": 1.46}, {"member": "Mg(C₅H₅)₂(g) + NH₂* → NH(MgC₅H₅)* + C₅H₆(g)", "note": "Its value was withheld."}, {"member": "NH₃(g) + CH₃* → NH₂* + CH₄(g)", "r²SCAN+rVV10": 1.38, "HSE06-D3(BJ)": 1.48, "rev-vdW-DF2": 1.36, "RPBE": 1.43, "ωB97M-V": 1.6}, {"member": "NH₃(g) + Cl* → NH₂* + HCl(g)", "note": "No saddle was found. Its own record lists a doubt.", "r²SCAN+rVV10": 2.59, "HSE06-D3(BJ)": 2.69, "rev-vdW-DF2": 2.37, "RPBE": 2.02, "ωB97M-V": 2.65}, {"member": "NH₃(g) + C₂H₅* → NH₂* + C₂H₆(g)", "note": "Its own record lists a doubt.", "r²SCAN+rVV10": 1.43, "HSE06-D3(BJ)": 1.51, "rev-vdW-DF2": 1.38, "RPBE": 1.37, "ωB97M-V": 1.66}, {"member": "NH₃(g) + H* → NH₂* + H₂(g)", "note": "Only a later part of the step has a saddle."}, {"member": "N₂H₄(g) + CH₃* → N₂H₃* + CH₄(g)", "note": "Its own record lists a doubt. One of its states has partly filled levels, and so no true spin state. In its lowest product a covering atom has changed its site.", "r²SCAN+rVV10": 1.34, "HSE06-D3(BJ)": 1.45, "rev-vdW-DF2": 1.28, "RPBE": 1.37}, {"member": "N₂H₄(g) + H* → N₂H₃* + H₂(g)", "note": "Its own record lists a doubt. In its lowest product a covering atom has changed its site.", "r²SCAN+rVV10": 0.89, "HSE06-D3(BJ)": 1.04, "rev-vdW-DF2": 0.79, "RPBE": 0.79, "ωB97M-V": 1.01}, {"member": "SiH₂Cl₂(g) + NH₂* → NH(SiH₂Cl)* + HCl(g)", "note": "Its own record lists a doubt. Its barrier is out of a deeper well, in which a ligand has passed to the surface.", "r²SCAN+rVV10": 2.16, "HSE06-D3(BJ)": 2.19, "rev-vdW-DF2": 1.96, "RPBE": 1.62, "ωB97M-V": 2.17}, {"member": "SiH₄(g) + NH₂* → NH(SiH₃)* + H₂(g)", "note": "No path was found."}, {"member": "Zn(C₂H₅)₂(g) + NH₂* → NH(ZnC₂H₅)* + C₂H₆(g)", "note": "Only a later part of the step has a saddle."}], "agreement": {"margin": 0.03, "all methods but RPBE": {"on_each_member's_sign": {"agree": 17, "disagree": 0}, "on_each_pair's_order": {"agree": 122, "disagree": 4, "too_close_to_tell": 10}}, "all methods": {"on_each_member's_sign": {"agree": 17, "disagree": 0}, "on_each_pair's_order": {"agree": 105, "disagree": 17, "too_close_to_tell": 14}}, "HSE06-D3(BJ) against r²SCAN+rVV10": {"on_each_member's_sign": {"agree": 17, "disagree": 0}, "on_each_pair's_order": {"agree": 124, "disagree": 0, "too_close_to_tell": 12}, "mean_difference": 0.0882, "mean_absolute_difference_as_percent_of_the_mean_size": 6.6, "mean_absolute_difference_in_changes_between_members_as_percent_of_their_mean_size": 8.1}, "rev-vdW-DF2 against r²SCAN+rVV10": {"on_each_member's_sign": {"agree": 17, "disagree": 0}, "on_each_pair's_order": {"agree": 127, "disagree": 0, "too_close_to_tell": 9}, "mean_difference": -0.0718, "mean_absolute_difference_as_percent_of_the_mean_size": 5.9, "mean_absolute_difference_in_changes_between_members_as_percent_of_their_mean_size": 13.9}, "ωB97M-V against r²SCAN+rVV10": {"on_each_member's_sign": {"agree": 13, "disagree": 0}, "on_each_pair's_order": {"agree": 72, "disagree": 2, "too_close_to_tell": 4}, "mean_difference": 0.148, "mean_absolute_difference_as_percent_of_the_mean_size": 11.2, "mean_absolute_difference_in_changes_between_members_as_percent_of_their_mean_size": 16.4}, "RPBE against r²SCAN+rVV10": {"on_each_member's_sign": {"agree": 17, "disagree": 0}, "on_each_pair's_order": {"agree": 108, "disagree": 14, "too_close_to_tell": 14}, "mean_difference": -0.108, "mean_absolute_difference_as_percent_of_the_mean_size": 13.7, "mean_absolute_difference_in_changes_between_members_as_percent_of_their_mean_size": 47.1}}}, {"quantity": "the saddle's energy from the gas, in eV"}, {"quantity": "the reaction energy, in eV", "methods_and_checks": ["Plane-wave PAW DFT on slabs in the DFT code, with no zero-point terms. A learned potential proposed the structures, r²SCAN+rVV10 converged them, and any other method is a single point on those. This sort of step hasn't been checked against measurements. Where 17 of our saddles' energies from the gas were set against experiments, mostly for small molecules on silicon and metals, r²SCAN+rVV10 was off by 0.38 eV on average (70% of their mean size), and too low in 16. On the same structures the error was 0.30 eV (55%) in rev-vdW-DF2, 0.28 eV (51%) in RPBE. RPBE has no dispersion term, so can put a state that dispersion binds, as it does a large adsorbed molecule, far too high. The methods' agreement is therefore also counted without it."], "members": [{"member": "Al(CH₃)₃(g) + NH₂* → NH(Al(CH₃)₂)* + CH₄(g)", "note": "Its own record lists a doubt.", "r²SCAN+rVV10": -1.55, "HSE06-D3(BJ)": -1.63, "rev-vdW-DF2": -1.44, "RPBE": -1.02}, {"member": "AlCl₃(g) + NH₂* → NH(AlCl₂)* + HCl(g)", "note": "Its own record lists a doubt. Its barrier is out of a deeper well, in which a ligand has passed to the surface.", "r²SCAN+rVV10": -0.24, "HSE06-D3(BJ)": -0.44, "rev-vdW-DF2": -0.13, "RPBE": 0.34}, {"member": "B(C₂H₅)₃(g) + NH₂* → NH(B(C₂H₅)₂)* + C₂H₆(g)", "note": "Its own record lists a doubt. Its barrier is out of a deeper well, in which a ligand has passed to the surface.", "r²SCAN+rVV10": -1.38, "HSE06-D3(BJ)": -1.5, "rev-vdW-DF2": -1.29, "RPBE": -0.79}, {"member": "Ga(CH₃)₃(g) + NH₂* → NH(Ga(CH₃)₂)* + CH₄(g)", "note": "Its own record lists a doubt.", "r²SCAN+rVV10": -1.15, "HSE06-D3(BJ)": -1.2, "rev-vdW-DF2": -1.03, "RPBE": -0.57}, {"member": "Ga(C₂H₅)₃(g) + NH₂* → NH(Ga(C₂H₅)₂)* + C₂H₆(g)", "note": "Its own record lists a doubt.", "r²SCAN+rVV10": -1.44, "HSE06-D3(BJ)": -1.52, "rev-vdW-DF2": -1.27, "RPBE": -0.6}, {"member": "GaCl₃(g) + NH₂* → NH(GaCl₂)* + HCl(g)", "note": "Its own record lists a doubt. Its barrier is out of a deeper well, in which a ligand has passed to the surface.", "r²SCAN+rVV10": -0.23, "HSE06-D3(BJ)": -0.38, "rev-vdW-DF2": -0.08, "RPBE": 0.41}, {"member": "GeH₄(g) + NH₂* → NH(GeH₃)* + H₂(g)", "note": "Its own record lists a doubt. Its barrier is out of a deeper well, in which a ligand has passed to the surface.", "r²SCAN+rVV10": 0.31, "HSE06-D3(BJ)": 0.27, "rev-vdW-DF2": 0.29, "RPBE": 0.58, "ωB97M-V": 0.33}, {"member": "H₂(g) + CH₃* → H* + CH₄(g)", "r²SCAN+rVV10": -0.35, "HSE06-D3(BJ)": -0.34, "rev-vdW-DF2": -0.31, "RPBE": -0.52, "ωB97M-V": -0.35}, {"member": "H₂(g) + Cl* → H* + HCl(g)", "r²SCAN+rVV10": 1.3, "HSE06-D3(BJ)": 1.26, "rev-vdW-DF2": 1.21, "RPBE": 1.02, "ωB97M-V": 1.23}, {"member": "H₂(g) + C₂H₅* → H* + C₂H₆(g)", "r²SCAN+rVV10": -0.25, "HSE06-D3(BJ)": -0.26, "rev-vdW-DF2": -0.25, "RPBE": -0.73, "ωB97M-V": -0.24}, {"member": "H₂O(g) + CH₃* → OH* + CH₄(g)", "r²SCAN+rVV10": -1.0, "HSE06-D3(BJ)": -0.76, "rev-vdW-DF2": -0.85, "RPBE": -0.8, "ωB97M-V": -0.89}, {"member": "H₂O(g) + Cl* → OH* + HCl(g)", "r²SCAN+rVV10": 0.64, "HSE06-D3(BJ)": 0.83, "rev-vdW-DF2": 0.67, "RPBE": 0.74, "ωB97M-V": 0.68}, {"member": "H₂O(g) + C₂H₅* → OH* + C₂H₆(g)", "r²SCAN+rVV10": -0.91, "HSE06-D3(BJ)": -0.68, "rev-vdW-DF2": -0.79, "RPBE": -1.01, "ωB97M-V": -0.79}, {"member": "H₂O(g) + H* → OH* + H₂(g)", "r²SCAN+rVV10": -0.66, "HSE06-D3(BJ)": -0.42, "rev-vdW-DF2": -0.54, "RPBE": -0.28, "ωB97M-V": -0.54}, {"member": "In(CH₃)₃(g) + NH₂* → NH(In(CH₃)₂)* + CH₄(g)", "note": "Its own record lists a doubt. A deeper minimum, in which a bond had already parted, isn't counted.", "r²SCAN+rVV10": -1.23, "HSE06-D3(BJ)": -1.27, "rev-vdW-DF2": -1.1, "RPBE": -0.62}, {"member": "Mg(C₅H₅)₂(g) + NH₂* → NH(MgC₅H₅)* + C₅H₆(g)", "note": "Its own record lists a doubt. Its path starts with a bond already parted, so its barrier may be only a later part's.", "r²SCAN+rVV10": 0.28, "HSE06-D3(BJ)": 0.13, "rev-vdW-DF2": 0.18, "RPBE": 0.35}, {"member": "NH₃(g) + CH₃* → NH₂* + CH₄(g)", "r²SCAN+rVV10": -0.88, "HSE06-D3(BJ)": -0.74, "rev-vdW-DF2": -0.77, "RPBE": -0.65, "ωB97M-V": -0.81}, {"member": "NH₃(g) + Cl* → NH₂* + HCl(g)", "note": "Its own record lists a doubt.", "r²SCAN+rVV10": 0.76, "HSE06-D3(BJ)": 0.85, "rev-vdW-DF2": 0.75, "RPBE": 0.88, "ωB97M-V": 0.77}, {"member": "NH₃(g) + C₂H₅* → NH₂* + C₂H₆(g)", "note": "Its own record lists a doubt.", "r²SCAN+rVV10": -0.78, "HSE06-D3(BJ)": -0.66, "rev-vdW-DF2": -0.71, "RPBE": -0.87, "ωB97M-V": -0.7}, {"member": "NH₃(g) + H* → NH₂* + H₂(g)", "note": "Its own record lists a doubt.", "r²SCAN+rVV10": -0.53, "HSE06-D3(BJ)": -0.4, "rev-vdW-DF2": -0.46, "RPBE": -0.14, "ωB97M-V": -0.46}, {"member": "N₂H₄(g) + CH₃* → N₂H₃* + CH₄(g)", "note": "Its own record lists a doubt. One of its states has partly filled levels, and so no true spin state. In its lowest product a covering atom has changed its site.", "r²SCAN+rVV10": -1.79, "HSE06-D3(BJ)": -1.61, "rev-vdW-DF2": -1.59, "RPBE": -1.21}, {"member": "N₂H₄(g) + H* → N₂H₃* + H₂(g)", "note": "Its own record lists a doubt. In its lowest product a covering atom has changed its site.", "r²SCAN+rVV10": -1.45, "HSE06-D3(BJ)": -1.27, "rev-vdW-DF2": -1.27, "RPBE": -0.69, "ωB97M-V": -1.37}, {"member": "SiH₂Cl₂(g) + NH₂* → NH(SiH₂Cl)* + HCl(g)", "note": "Its own record lists a doubt. Its barrier is out of a deeper well, in which a ligand has passed to the surface.", "r²SCAN+rVV10": 0.03, "HSE06-D3(BJ)": -0.15, "rev-vdW-DF2": 0.08, "RPBE": 0.53, "ωB97M-V": -0.12}, {"member": "SiH₄(g) + NH₂* → NH(SiH₃)* + H₂(g)", "note": "Its own record lists a doubt.", "r²SCAN+rVV10": -0.29, "HSE06-D3(BJ)": -0.36, "rev-vdW-DF2": -0.23, "RPBE": 0.13, "ωB97M-V": -0.31}, {"member": "Zn(C₂H₅)₂(g) + NH₂* → NH(ZnC₂H₅)* + C₂H₆(g)", "note": "Its own record lists a doubt. Its barrier is out of a deeper well, in which a ligand has passed to the surface.", "r²SCAN+rVV10": -1.11, "HSE06-D3(BJ)": -1.13, "rev-vdW-DF2": -0.96, "RPBE": -0.66}], "agreement": {"margin": 0.03, "all methods but RPBE": {"on_each_member's_sign": {"agree": 24, "disagree": 1}, "on_each_pair's_order": {"agree": 277, "disagree": 7, "too_close_to_tell": 16}}, "all methods": {"on_each_member's_sign": {"agree": 21, "disagree": 4}, "on_each_pair's_order": {"agree": 231, "disagree": 49, "too_close_to_tell": 20}}, "HSE06-D3(BJ) against r²SCAN+rVV10": {"on_each_member's_sign": {"agree": 24, "disagree": 0, "too_close_to_tell": 1}, "on_each_pair's_order": {"agree": 278, "disagree": 5, "too_close_to_tell": 17}, "mean_difference": 0.0208, "mean_absolute_difference_as_percent_of_the_mean_size": 14.5, "mean_absolute_difference_in_changes_between_members_as_percent_of_their_mean_size": 17.8}, "rev-vdW-DF2 against r²SCAN+rVV10": {"on_each_member's_sign": {"agree": 24, "disagree": 0, "too_close_to_tell": 1}, "on_each_pair's_order": {"agree": 291, "disagree": 0, "too_close_to_tell": 9}, "mean_difference": 0.0804, "mean_absolute_difference_as_percent_of_the_mean_size": 11.9, "mean_absolute_difference_in_changes_between_members_as_percent_of_their_mean_size": 9.7}, "ωB97M-V against r²SCAN+rVV10": {"on_each_member's_sign": {"agree": 14, "disagree": 0, "too_close_to_tell": 1}, "on_each_pair's_order": {"agree": 104, "disagree": 0, "too_close_to_tell": 1}, "mean_difference": 0.0327, "mean_absolute_difference_as_percent_of_the_mean_size": 9.6, "mean_absolute_difference_in_changes_between_members_as_percent_of_their_mean_size": 9.6}, "RPBE against r²SCAN+rVV10": {"on_each_member's_sign": {"agree": 21, "disagree": 3, "too_close_to_tell": 1}, "on_each_pair's_order": {"agree": 245, "disagree": 41, "too_close_to_tell": 14}, "mean_difference": 0.309, "mean_absolute_difference_as_percent_of_the_mean_size": 48.5, "mean_absolute_difference_in_changes_between_members_as_percent_of_their_mean_size": 42.6}}}, {"quantity": "the adsorption energy, in eV", "methods_and_checks": ["Plane-wave PAW DFT on slabs in the DFT code, with no zero-point terms. A learned potential proposed the structures, r²SCAN+rVV10 converged them, and any other method is a single point on those. This sort of step hasn't been checked against measurements. Where 17 of our saddles' energies from the gas were set against experiments, mostly for small molecules on silicon and metals, r²SCAN+rVV10 was off by 0.38 eV on average (70% of their mean size), and too low in 16. On the same structures the error was 0.30 eV (55%) in rev-vdW-DF2, 0.28 eV (51%) in RPBE. RPBE has no dispersion term, so can put a state that dispersion binds, as it does a large adsorbed molecule, far too high. The methods' agreement is therefore also counted without it."], "members": [{"member": "AlCl₃(g) + NH₂* → NH(AlCl₂)* + HCl(g)", "note": "Its own record lists a doubt. In its adsorbed state a bond of the surface's own has already changed. Its path starts with one bond already parted, for which no saddle was located. Its barrier is out of a deeper well, in which a ligand has passed to the surface.", "r²SCAN+rVV10": -2.54, "HSE06-D3(BJ)": -2.76, "rev-vdW-DF2": -2.28, "RPBE": -1.55}, {"member": "B(C₂H₅)₃(g) + NH₂* → NH(B(C₂H₅)₂)* + C₂H₆(g)", "note": "Its own record lists a doubt. In its adsorbed state a bond of the surface's own has already changed. Its barrier is out of a deeper well, in which a ligand has passed to the surface.", "r²SCAN+rVV10": -1.11, "HSE06-D3(BJ)": -1.28, "rev-vdW-DF2": -0.99, "RPBE": 0.2}, {"member": "GaCl₃(g) + NH₂* → NH(GaCl₂)* + HCl(g)", "note": "Its own record lists a doubt. In its adsorbed state a bond of the surface's own has already changed. Its barrier is out of a deeper well, in which a ligand has passed to the surface.", "r²SCAN+rVV10": -2.31, "HSE06-D3(BJ)": -2.51, "rev-vdW-DF2": -2.03, "RPBE": -1.27}, {"member": "GeH₄(g) + NH₂* → NH(GeH₃)* + H₂(g)", "note": "Its own record lists a doubt. Its barrier is out of a deeper well, in which a ligand has passed to the surface.", "r²SCAN+rVV10": -0.53, "HSE06-D3(BJ)": -0.63, "rev-vdW-DF2": -0.44, "RPBE": 0.03, "ωB97M-V": -0.58}, {"member": "H₂(g) + CH₃* → H* + CH₄(g)", "r²SCAN+rVV10": -0.18, "HSE06-D3(BJ)": -0.2, "rev-vdW-DF2": -0.13, "RPBE": 0.03, "ωB97M-V": -0.22}, {"member": "H₂(g) + Cl* → H* + HCl(g)", "r²SCAN+rVV10": -0.2, "HSE06-D3(BJ)": -0.21, "rev-vdW-DF2": -0.15, "RPBE": 0.0, "ωB97M-V": -0.23}, {"member": "H₂(g) + C₂H₅* → H* + C₂H₆(g)", "r²SCAN+rVV10": -0.18, "HSE06-D3(BJ)": -0.2, "rev-vdW-DF2": -0.13, "RPBE": 0.02, "ωB97M-V": -0.22}, {"member": "H₂O(g) + CH₃* → OH* + CH₄(g)", "r²SCAN+rVV10": -1.14, "HSE06-D3(BJ)": -1.07, "rev-vdW-DF2": -0.92, "RPBE": -0.49, "ωB97M-V": -1.17}, {"member": "H₂O(g) + Cl* → OH* + HCl(g)", "r²SCAN+rVV10": -1.41, "HSE06-D3(BJ)": -1.35, "rev-vdW-DF2": -1.2, "RPBE": -0.76, "ωB97M-V": -1.42}, {"member": "H₂O(g) + C₂H₅* → OH* + C₂H₆(g)", "r²SCAN+rVV10": -1.16, "HSE06-D3(BJ)": -1.11, "rev-vdW-DF2": -0.96, "RPBE": -0.56, "ωB97M-V": -1.18}, {"member": "H₂O(g) + H* → OH* + H₂(g)", "r²SCAN+rVV10": -1.17, "HSE06-D3(BJ)": -1.11, "rev-vdW-DF2": -0.96, "RPBE": -0.56, "ωB97M-V": -1.18}, {"member": "In(CH₃)₃(g) + NH₂* → NH(In(CH₃)₂)* + CH₄(g)", "note": "Its own record lists a doubt. A deeper minimum, in which a bond had already parted, isn't counted.", "r²SCAN+rVV10": -0.68, "HSE06-D3(BJ)": -0.79, "rev-vdW-DF2": -0.53, "RPBE": 0.2}, {"member": "Mg(C₅H₅)₂(g) + NH₂* → NH(MgC₅H₅)* + C₅H₆(g)", "note": "Its value was withheld."}, {"member": "NH₃(g) + CH₃* → NH₂* + CH₄(g)", "r²SCAN+rVV10": -1.61, "HSE06-D3(BJ)": -1.62, "rev-vdW-DF2": -1.4, "RPBE": -0.92, "ωB97M-V": -1.68}, {"member": "NH₃(g) + Cl* → NH₂* + HCl(g)", "note": "Its own record lists a doubt.", "r²SCAN+rVV10": -1.82, "HSE06-D3(BJ)": -1.83, "rev-vdW-DF2": -1.62, "RPBE": -1.14, "ωB97M-V": -1.88}, {"member": "NH₃(g) + C₂H₅* → NH₂* + C₂H₆(g)", "note": "Its own record lists a doubt.", "r²SCAN+rVV10": -1.58, "HSE06-D3(BJ)": -1.6, "rev-vdW-DF2": -1.38, "RPBE": -0.93, "ωB97M-V": -1.65}, {"member": "NH₃(g) + H* → NH₂* + H₂(g)", "note": "Its own record lists a doubt. Its path starts with one bond already parted, for which no saddle was located.", "r²SCAN+rVV10": -1.64, "HSE06-D3(BJ)": -1.64, "rev-vdW-DF2": -1.43, "RPBE": -0.98, "ωB97M-V": -1.7}, {"member": "N₂H₄(g) + CH₃* → N₂H₃* + CH₄(g)", "note": "Its own record lists a doubt. One of its states has partly filled levels, and so no true spin state. In its lowest product a covering atom has changed its site.", "r²SCAN+rVV10": -1.68, "HSE06-D3(BJ)": -1.66, "rev-vdW-DF2": -1.46, "RPBE": -0.82}, {"member": "N₂H₄(g) + H* → N₂H₃* + H₂(g)", "note": "Its own record lists a doubt. In its adsorbed state a bond of the surface's own has already changed. In its lowest product a covering atom has changed its site.", "r²SCAN+rVV10": -1.98, "HSE06-D3(BJ)": -1.94, "rev-vdW-DF2": -1.71, "RPBE": -0.97, "ωB97M-V": -2.0}, {"member": "SiH₂Cl₂(g) + NH₂* → NH(SiH₂Cl)* + HCl(g)", "note": "Its own record lists a doubt. Its barrier is out of a deeper well, in which a ligand has passed to the surface.", "r²SCAN+rVV10": -0.68, "HSE06-D3(BJ)": -0.81, "rev-vdW-DF2": -0.55, "RPBE": 0.17, "ωB97M-V": -0.77}, {"member": "Zn(C₂H₅)₂(g) + NH₂* → NH(ZnC₂H₅)* + C₂H₆(g)", "note": "Its own record lists a doubt. Its path starts with one bond already parted, for which no saddle was located. Its barrier is out of a deeper well, in which a ligand has passed to the surface.", "r²SCAN+rVV10": -1.2, "HSE06-D3(BJ)": -1.27, "rev-vdW-DF2": -0.89, "RPBE": 0.1}], "agreement": {"margin": 0.03, "all methods but RPBE": {"on_each_member's_sign": {"agree": 20, "disagree": 0}, "on_each_pair's_order": {"agree": 173, "disagree": 5, "too_close_to_tell": 12}}, "all methods": {"on_each_member's_sign": {"agree": 12, "disagree": 4, "too_close_to_tell": 4}, "on_each_pair's_order": {"agree": 148, "disagree": 27, "too_close_to_tell": 15}}, "HSE06-D3(BJ) against r²SCAN+rVV10": {"on_each_member's_sign": {"agree": 20, "disagree": 0}, "on_each_pair's_order": {"agree": 175, "disagree": 2, "too_close_to_tell": 13}, "mean_difference": -0.0395, "mean_absolute_difference_as_percent_of_the_mean_size": 5.6, "mean_absolute_difference_in_changes_between_members_as_percent_of_their_mean_size": 12.6}, "rev-vdW-DF2 against r²SCAN+rVV10": {"on_each_member's_sign": {"agree": 20, "disagree": 0}, "on_each_pair's_order": {"agree": 173, "disagree": 2, "too_close_to_tell": 15}, "mean_difference": 0.182, "mean_absolute_difference_as_percent_of_the_mean_size": 14.7, "mean_absolute_difference_in_changes_between_members_as_percent_of_their_mean_size": 11.1}, "ωB97M-V against r²SCAN+rVV10": {"on_each_member's_sign": {"agree": 14, "disagree": 0}, "on_each_pair's_order": {"agree": 83, "disagree": 0, "too_close_to_tell": 8}, "mean_difference": -0.0429, "mean_absolute_difference_as_percent_of_the_mean_size": 3.9, "mean_absolute_difference_in_changes_between_members_as_percent_of_their_mean_size": 3.9}, "RPBE against r²SCAN+rVV10": {"on_each_member's_sign": {"agree": 12, "disagree": 4, "too_close_to_tell": 4}, "on_each_pair's_order": {"agree": 151, "disagree": 22, "too_close_to_tell": 17}, "mean_difference": 0.73, "mean_absolute_difference_as_percent_of_the_mean_size": 58.9, "mean_absolute_difference_in_changes_between_members_as_percent_of_their_mean_size": 44.8}}}]}